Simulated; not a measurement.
{"formula": "ZnO", "space_group": "P6_3mc", "property": "point defect", "of": {"defect": "F on O's site", "site": ["O", "2a", 0, 0, 0.1252]}, "method": {"name": "HSE06 supercell at one k-point, with the atoms held where r²SCAN left them after a search in PBEsol, and corrected for its size", "program": "VASP 6.6.1, with our DFT code for the band gap and the permittivities, and pydefect 0.10.1 for the correction"}, "notes": ["Only the nearest neighbours are listed, so longer bonds may be left out.", "The remaining notes are on the crystal's structure and ground state.", "A crystal with this formula and space group has been made, but this one began from another, predicted structure, and needn't have the same arrangement of atoms.", "The gap of an oxide of Zn, Cd, In or tetravalent Sn in r²SCAN is often half the real one."], "caution": "Some of these results are doubtful; see the notes after them.", "values": {"host_band_gap_eV": 2.44, "stable_charges": [1, 0], "transition_levels": [{"charges": "+1/0", "above_valence_band_eV": 2.41, "below_conduction_band_eV": 0.03, "kind": "shallow donor"}]}, "structure": {"cell": {"a": 3.224, "c": 15.732}, "sites": [["Zn", "2a", 0, 0, 0], ["Zn", "2b", "1/3", "2/3", 0.1665], ["Zn", "2b", "1/3", "2/3", 0.8333], ["O", "2a", 0, 0, 0.1252], ["O", "2b", "1/3", "2/3", 0.292], ["O", "2b", "1/3", "2/3", 0.9588]], "relaxed_in": "r²SCAN", "starting_structure": "a calculated one from the Open Quantum Materials Database"}, "ground_state": {"method": "r²SCAN", "program": "our DFT code", "energy_above_hull_meV_per_atom": 6, "magnetic_order": "none"}, "notes_on_the_results": {"notes": ["Charges from +1 to −1 were calculated, in a supercell of 108 atoms whose images lie 9.7 Å apart. There, at one mean-value k-point, away from Γ, VASP relaxed eleven defect structures with PBEsol, and then, with r²SCAN, the best at each charge that the defect held. A relaxation stops, often at its first step in the second functional, once it is predicted to gain under 4 meV more in the first or 8 meV in the second, and that gain is counted. One that runs out of steps may have up to 50 meV left. The size correction (after Kumagai and Oba) uses a static permittivity of 9.1 to 9.4 by axis. Of three sites it is on the one that is lowest at a charge of +1, by 0.01 and 0.03 eV in PBEsol. Its other charges were started only there, and on another site its levels may differ.", "VASP then ran HSE06 on two of the defect's structures and on the perfect cell, with the atoms held. Those are the states that were stable in r²SCAN or might become so, and the hybrid hasn't tested any other charge. The valence-band top is the perfect cell's highest level, moved by r²SCAN's step from its k-point to the true top, and the gap of 2.4 eV is HSE06's by our DFT code.", "As the Fermi level rises through the gap, the defect's charge goes from +1 to 0. (+1/0) is shallow: no deeper state of its electron was found, and a hydrogen-like model with a calculated band mass of 0.2 free-electron masses binds it by roughly 0.032 eV. No negative state was found to be stable in the gap.", "Counting from the valence-band top, the study from r²SCAN's energies, in the same gap, has (+1/0) shallow, about 0.032 eV from the conduction-band bottom by a hydrogen-like model.", "At a charge of +1, it has 4 Zn at 2.16 Å, where O had 4 Zn at 1.97 Å.", "At a charge of −1 the extra electrons spread widely from each of the search's usual starting structures that settled in PBEsol, whose conduction band lies too low. So three distorted starting structures were relaxed again at a k-point where that band lies 0.88 eV higher. None gave a settled structure with those electrons localised in the gap. A DX centre isn't ruled out.", "A shallow level's depth isn't the hybrid's own, since the model takes its mass and permittivity from the study in r²SCAN. HSE06 often makes so wide a gap too narrow, by a few tenths of an eV or, in the widest, by over 2 eV, so levels may lie further from one edge or both than is given, and one just inside the true gap may be missed.", "The remaining notes are on the crystal's structure and ground state.", "The crystal lies 6 meV per atom above another structure of this formula, a measured one (COD 2300450) in space group P6_3mc too but with its atoms arranged differently."], "on_the_method": {"known_error": "Twenty donors' levels were 0.13 eV from measured ones on average, but the eight deeper than 0.1 eV were 0.3 off and the worst 1.2."}}, "run_times": {"this_property": ["Our DFT code, r²SCAN single point (12 atoms, 98 k-points): 8 s on 4 vCPUs (AMD EPYC).", "Our DFT code, HSE06 single point (12 atoms, 162 k-points): 40 s on 16 vCPUs (AMD EPYC).", "Our DFT code, r²SCAN single point with band energies (12 atoms, 162 k-points, bands at 4 k-points): 9 s on 4 vCPUs (AMD EPYC).", "Our DFT code, r²SCAN DFPT Γ-point phonons, permittivity and Born charges with their ground state (12 atoms, 200 k-points, 675-point k-mesh for the density and further k-points of its own for the field's response): 90 s on 16 vCPUs (AMD EPYC).", "pydefect, finite-size charge corrections, 11 runs: 3 to 4 s each on 4 vCPUs (AMD EPYC), summing to 34 s.", "Its runs, timed or not, include those on the perfect crystal, and the semilocal search for the defect's structures."]}}